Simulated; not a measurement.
{"formula": "GaTaO4", "space_group": "P2/c", "property": "point defect", "of": {"defect": "Mg on Ga's site"}, "method": {"name": "HSE06 supercell at one k-point, with the atoms relaxed from where r²SCAN left them after a search in PBEsol, and corrected for its size, with r²SCAN's changes of energy in a larger supercell of 192 atoms", "program": "VASP 6.6.1, with our DFT code for the band gap and the permittivities, and pydefect 0.10.1 for the correction", "known_error": "Only two deep acceptors' levels were checked, which were 0.06 and 0.13 eV deeper than measured; it binds localised holes less deeply than our study in r²SCAN, by up to 2 eV in the widest gaps; those tests had no larger supercell and no relaxation in the hybrid."}, "notes": ["Charges from +1 to −1 were calculated, in a supercell of 96 atoms whose images lie 10.7 Å apart. There, at one mean-value k-point, away from Γ, VASP relaxed 19 defect structures with PBEsol, and then, with r²SCAN, the best at each charge that the defect held. A relaxation stops, often at its first step in the second functional, once it is predicted to gain under 4 meV more in the first or 8 meV in the second, and that gain is counted. One that runs out of steps may have up to 50 meV left. The size correction (after Kumagai and Oba) uses a static permittivity of 19 to 26 by axis.", "This Mg has no valence electron left to give once the defect's charge is −1, so at +1 the further holes are on the host's atoms. Only the nearest neighbours are listed, so longer bonds may be left out.", "In such a compound of Ta, HSE06's gap may be too wide as well as too narrow, and the levels' depths err with it.", "The remaining notes are on the crystal's structure and ground state.", "In a wide-gap oxide of Ti, V, Nb, Ta, Mo or W, the gap in r²SCAN is typically 0 to 15% below the measured edge of absorption, by our tests."], "caution": "Some of these results are doubtful; see the notes after them.", "values": {"host_band_gap_eV": 5.18, "stable_charges": [1, -1], "transition_levels": [{"charges": "+1/-1", "above_valence_band_eV": 0.88, "below_conduction_band_eV": 4.3}]}, "structure": {"cell": {"a": 4.595, "b": 5.574, "c": 4.966, "beta": 90.53}, "sites": [["Ga", "2e", 0, 0.1617, 0.25], ["Ta", "2f", 0.5, 0.6797, 0.25], ["O", "4g", 0.229, 0.1139, 0.9206], ["O", "4g", 0.2718, 0.386, 0.4194]], "relaxed_in": "r²SCAN", "starting_structure": "a calculated one from the Materials Cloud three-dimensional crystals database, as copied in the data set Massive Atomic Diversity"}, "ground_state": {"method": "r²SCAN", "program": "our DFT code", "energy_above_hull_meV_per_atom": 0, "magnetic_order": "none"}, "notes_on_the_results": {"notes": ["VASP then relaxed the perfect cell and three of the defect's structures in HSE06, on the same lattice. The perfect cell's atoms moved by up to 0.01 Å, which gained 0.06 eV, and the defect's structures were given the same moves beforehand. The valence-band top is the perfect cell's highest level, moved by r²SCAN's step from its k-point to the true top. The gap of 5.18 eV is HSE06's by our DFT code on r²SCAN's structure, plus the 0.04 eV by which relaxing widened it at the cell's k-point. These values leave out spin–orbit coupling, which hardly changes the ground state's gap.", "With r²SCAN, VASP also relaxed the states that are stable or nearly so in a larger supercell, of 192 atoms whose images lie 13.5 Å apart, and corrected them likewise. That changed their energies by +0.06 eV at +1, −0.02 eV at 0 and +0.01 eV at −1. HSE06 wasn't run in that cell, and its energies at those charges are given the same changes.", "As the Fermi level rises through the gap, the defect's charge goes from +1 to −1. (+1/−1) lies 0.88 eV above the valence-band top and 4.30 eV below the conduction-band bottom. It takes more than one electron at once (negative U), and there the charge 0 lies 0.18 eV higher.", "Counting from the valence-band top, the study from r²SCAN's energies, in HSE06's gap of 5.14 eV on r²SCAN's structure, has (+1/0) unsettled at 0.61 eV; (0/−1) at 0.92 eV. That study's energy at a charge of 0 isn't plain r²SCAN's, whose self-interaction tends to spread a carrier. The trapped hole's energy is taken from its orbital, as calculated in the same structure without that carrier.", "At a charge of −1, it has 6 O at 2.03 to 2.10 Å, where Ga had 6 O at 1.96 to 2.05 Å. At a charge of +1, it has 6 O at 1.94 to 2.11 Å, where Ga had 6 O at 1.96 to 2.05 Å, and two O have formed a bond of 1.47 Å.", "The defect's own relaxation in HSE06 gained 0.02 eV at +1, 0.01 eV at 0 and 0.01 eV at −1. With self-interaction taken out, the study in r²SCAN traps a hole 0.92 eV from the valence-band top, at a charge of 0. Methods can differ by half an eV or more on such a carrier, even on one structure.", "The following capture's numbers are only for information, and aren't settled, since one of its two states isn't counted as stable. At a charge of 0 the defect can capture an electron from the conduction-band bottom, which frees 4.48 eV. The atoms then move, by 3.1 amu^½ Å in mass-weighted distance, and give 1.44 eV to phonons, so the emission peaks at 3.04 eV. Of that relaxation, 0.33 eV is the correction for the cell's size, mostly for the ions' polarisation beyond it. The motion and its forces are only those within the cell. By the forces that set off that motion, the phonons' mean energy is 56 meV, and so the Huang–Rhys factor is 25. That makes the band 0.67 eV wide at half its height in the cold, and 0.75 eV at 300 K. The two states' parabolas cross 1.6 eV up, which is the classical barrier to capture without light. Any error in HSE06's gap passes into these energies. This capture is at the level (0/−1), 0.71 eV above the valence-band top and 4.48 eV below the conduction-band bottom. That isn't among the levels above, since the state at a charge of 0 misses being stable by 0.18 eV where it comes nearest. In that state, with one unpaired electron and 72% of the atoms' spin on one O, it has 6 O at 2.02 to 2.09 Å, where Ga had 6 O at 1.96 to 2.05 Å."]}, "run_times": {"this_property": ["Our DFT code, r²SCAN single point (12 atoms, 72 k-points): 7 s on 4 vCPUs (Intel Xeon 6975P-C).", "Our DFT code, HSE06 single point with band energies (12 atoms, 48 k-points, bands at 11 k-points): 92 s on 16 vCPUs (AMD EPYC).", "Our DFT code, r²SCAN single point with band energies (12 atoms, 160 k-points, bands at 4 k-points): 10 s on 4 vCPUs (AMD EPYC).", "Our DFT code, r²SCAN DFPT Γ-point phonons, permittivity and Born charges with their ground state (12 atoms, 72 k-points, further k-points of its own for the field's response): 22 s on 16 vCPUs (AMD EPYC).", "pydefect, finite-size charge corrections, 32 runs: 2 to 3 s each on 4 vCPUs, summing to 76 s.", "Its runs, timed or not, include those on the perfect crystal, and the semilocal search for the defect's structures."]}}